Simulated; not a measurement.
{"formula": "Na2ZrCl6", "space_group": "R-3", "property": "band gap", "method": {"name": "HSE06, without phonons or spin–orbit coupling, but for the values that name the coupling", "program": "dft"}, "notes": ["Coordinates of k are in the reciprocal axes of the conventional cell."], "values": {"band_gap_eV": 4.91, "gap_type": "indirect", "valence_top_at": "Γ", "conduction_bottom_at": "zone-boundary point k = (0.5, 0, 0.5)", "least_direct_gap_eV": 4.95, "least_direct_gap_at": "Γ", "band_gap_with_spin_orbit_eV": 4.9}, "structure": {"cell": {"a": 6.793, "c": 17.24}, "sites": [["Na", "6c", 0, 0, 0.3252], ["Zr", "3a", 0, 0, 0], ["Cl", "18f", -0.0149, 0.2922, 0.9179]], "relaxed_in": "r²SCAN+rVV10", "starting_structure": "a calculated one, made by putting other elements into a structure from the Materials Project or the Crystallography Open Database and relaxing it with the learned potential PET-OMat"}, "ground_state": {"method": "r²SCAN+rVV10", "program": "dft", "energy_above_hull_meV_per_atom": 0, "band_gap_eV": 4.01, "magnetic_order": "none"}, "notes_on_the_results": {"notes": ["The gap with spin–orbit coupling is HSE06's, less the 0.01 eV that the coupling takes from the gap in r²SCAN on this structure."], "on_the_method": {"known_error": "In our tests on ten ionic halides to which it gave 4 to 6 eV, HSE06 was 1.1 to 2.6 eV narrower than the measured band gap."}}, "run_times": {"this_property": ["HSE06 single point with band energies (9 atoms, 3×3×3 k-mesh, bands at 3 k-points): 15 s on 16 vCPUs (Intel Xeon Platinum 8175M).", "r²SCAN single point, 2 runs (9 atoms): 5 s (50 k-points) and 14 s (6×6×6 k-mesh) on 4 vCPUs (Intel Xeon).", "r²SCAN single point with band energies, 2 runs (9 atoms, 50 k-points): 7 s (bands at 40 k-points) and 8 s (bands at 10 k-points) on 4 vCPUs (Intel Xeon).", "r²SCAN+SOC single point with band energies (9 atoms, 50 k-points, with a search for the band edges over many further k-points): 11 s on 16 vCPUs (Intel Xeon).", "Together these used 9.2 vCPU-minutes.", "Of these, the runs added for a study of the band edges with spin–orbit coupling (methods run: r²SCAN, r²SCAN+SOC) used 5.2 vCPU-minutes.", "A calculation may also rest on runs that weren't added for it."]}}